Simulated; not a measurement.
{"material": "amorphous Zn₆₄Sn₃₆ oxide", "nominal_atomic_percent": {"O": 57.63, "Sn": 15.25, "Zn": 27.12}, "how_its_cells_were_made": "The learned potential PET-MAD-S 1.6 cooled 6 melts of about 99 atoms (starting temperature 3300 to 3800 K) at 72 to 84 K/ps, with its pressure corrected to DFT's, to 45% of their starting temperature, and then to 300 K in a few ps. VASP, in r²SCAN+rVV10 without spin, then relaxed each glass's atoms and volume at 0 K. Springs kept the hot anions from pairing. So fast a quench leaves more disorder than a real glass has, and the composition may really crystallise or unmix.", "cell": "Number 5 of 6. One cell's values scatter about the glass's.", "atoms_in_the_cell": {"O": 57, "Sn": 15, "Zn": 27}, "structure": {"method": "A learned potential's quench, last relaxed in r²SCAN+rVV10 by our DFT code.", "cubic_cell_side_angstrom": 10.602, "positions_angstrom": {"O": [[5.01, 4.79, 3.01], [1.31, 7.47, 5.78], [1.41, 9.73, 3.34], [1.22, 0.92, 1.05], [8.21, 7.1, 10.23], [6.81, 4.33, 8.15], [9.98, 2.05, 4.63], [2.31, 4.6, 4.41], [7.0, 7.59, 2.35], [4.14, 6.48, 6.34], [7.09, 0.68, 9.68], [9.16, 7.92, 5.56], [7.28, 1.04, 4.77], [9.52, 6.31, 7.96], [8.92, 3.36, 10.11], [1.89, 6.93, 2.75], [10.15, 4.74, 5.19], [6.43, 6.5, 4.89], [6.4, 9.03, 4.51], [2.65, 9.02, 0.56], [4.75, 0.29, 5.61], [10.52, 8.92, 0.46], [2.33, 2.32, 6.85], [3.78, 3.83, 9.39], [9.42, 9.71, 3.58], [4.66, 3.75, 5.93], [6.12, 5.4, 0.39], [10.41, 3.35, 7.42], [0.74, 10.54, 6.37], [6.07, 2.66, 0.49], [1.15, 8.5, 8.63], [4.11, 10.39, 2.5], [1.68, 5.44, 7.66], [8.02, 4.54, 2.44], [5.45, 2.29, 3.44], [5.41, 1.67, 7.97], [3.61, 9.0, 7.03], [9.17, 1.34, 1.64], [4.55, 7.72, 1.67], [6.89, 10.48, 2.24], [2.66, 1.7, 4.16], [1.02, 3.5, 9.83], [9.5, 6.83, 2.78], [3.09, 5.41, 0.83], [6.46, 6.9, 7.5], [3.43, 6.72, 9.09], [0.28, 3.9, 2.01], [0.1, 0.84, 9.28], [3.29, 3.08, 1.98], [3.99, 7.88, 4.2], [7.38, 3.97, 5.41], [0.49, 6.19, 10.39], [6.57, 9.46, 7.21], [5.51, 9.14, 10.04], [8.3, 1.56, 7.23], [8.99, 9.11, 8.4], [2.97, 0.44, 8.99]], "Sn": [[5.24, 8.26, 6.07], [5.37, 6.71, 3.18], [2.93, 8.71, 2.56], [3.84, 3.3, 4.08], [6.0, 5.16, 6.45], [8.22, 8.16, 3.85], [6.51, 0.76, 6.58], [10.49, 2.5, 0.62], [9.05, 3.11, 6.01], [1.47, 10.1, 10.0], [10.02, 7.66, 9.43], [2.21, 5.17, 9.65], [2.5, 7.37, 7.45], [5.61, 0.3, 3.75], [4.59, 4.03, 0.7]], "Zn": [[2.7, 1.2, 2.28], [4.02, 3.0, 7.66], [1.97, 4.75, 2.28], [10.29, 6.38, 6.15], [7.12, 2.52, 8.93], [9.81, 0.17, 7.65], [8.78, 0.96, 3.57], [8.1, 7.85, 7.14], [4.05, 7.87, 10.38], [6.77, 3.67, 3.57], [1.39, 4.12, 6.19], [1.21, 2.17, 8.39], [4.91, 0.33, 9.39], [2.93, 0.24, 6.9], [6.0, 9.1, 1.3], [0.42, 7.2, 1.56], [7.25, 9.42, 9.2], [10.53, 10.18, 2.01], [0.43, 9.16, 4.99], [9.76, 4.82, 3.3], [6.81, 6.0, 9.26], [9.87, 4.58, 8.87], [7.35, 1.13, 0.89], [1.12, 1.41, 5.15], [8.13, 6.33, 1.37], [2.56, 6.5, 4.63], [7.53, 3.95, 0.67]]}}, "density": {"method": "The volume that VASP's r²SCAN+rVV10 gave after the learned potential's quench.", "known_error": "It was 4% from the measured density (root mean square) in 45 oxide glasses and dense films.", "g_per_cm3": 6.21}, "thermal_conductivity": {"method": "Calculated by the harmonic theory of Allen and Feldman, in r²SCAN+rVV10 without spin, by our plane-wave PAW DFT code. That relaxed the cell's atoms again at its volume, to 0.003 eV/Å, and found its force constants by perturbation theory, at 500 eV and Γ. They were interpolated to 4×4×4 wavevectors, with the long-ranged forces of the Born charges. A mode's diffusivity sums its couplings to the others by the heat flux, and we gave that sum's delta function a Gaussian's standard deviation of 0.98 meV, which is four spacings of the lower half of the modes. The modes have Bose–Einstein statistics, and the structure is frozen at every temperature. Anharmonicity, the long free paths of sound waves, any electrons' heat and a film's interfaces are left out.", "known_error": "It usually reads low, and it failed its check on films. For about 55 bulk oxide glasses at room temperature, it gave a median 0.8 of the measured value, and 0.65 to 1.1 for eight in ten. About a quarter of those were measured as diffusivities, which we multiplied by our own heat capacities. For 19 oxide and nitride films the median was 0.8 too, but that range was 0.5 to 1.6, and it predicted the changes between one laboratory's films no better than assuming none. In–Zn and In–Ga–Zn oxides read 0.45 to 0.75, and no oxide of Hf or Zr could be checked. Other temperatures are nearly unchecked, and the cold values can be much lower still, as Si₃N₄'s was at 100 K.", "at_300_k_w_per_m_k": 0.843, "along_x_y_and_z_at_300_k_w_per_m_k": [0.866, 0.838, 0.825], "by_temperature_w_per_m_k": {"100 K": 0.485, "150 K": 0.63, "200 K": 0.728, "250 K": 0.796, "300 K": 0.843, "400 K": 0.9, "500 K": 0.931, "600 K": 0.949}}, "dielectric_response": {"method": "Perturbation theory in r²SCAN+rVV10 by our DFT code, on a shifted 2×2×2 mesh, with the ions' part from the harmonic modes at Γ. One soft mode can dominate that part in a cell.", "known_error": "These weren't themselves checked against measurements. In 356 oxide cells both constants were a median 2% above those of a method in VASP, whose static constant erred by about 25% against measured oxides. That one was 1.6 to 1.8 times too high for five of nine films with much La or Zr, and only 0.4 to 0.6 of the four highest measured constants, those of Nb₂O₅, SrTa₂O₆, LaLuO₃ and a bismuth borate.", "electronic_dielectric_constant": 4.34, "static_dielectric_constant": 18.6, "mean_born_charges_e": {"O": -2.09, "Sn": 4.0, "Zn": 2.19}}, "run_times": ["r²SCAN+rVV10 relaxation, perturbation theory with a field and Allen–Feldman sums in our DFT code (99 atoms): 546 s on 16 vCPUs (AMD EPYC)."]}